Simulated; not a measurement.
{"formula": "Lu3SnC", "space_group": "Pm-3m", "property": "Bader charges", "method": {"name": "r²SCAN, with Bader's analysis of the density", "program": "our DFT code", "known_error": "In our tests on over 100 crystals, our DFT code's and VASP's mean charges of an element differed by 0.01 e in the median, and by about 0.3 e at most, in perchlorates, where our DFT code's match a calculation with all the electrons."}, "notes": ["A Bader charge is not an oxidation state: in a salt it's usually smaller, and in an alloy it also counts how the atoms share the space.", "Our own script averages the atoms' charges, and gives any maximum of the density on a bond between two like atoms of a non-metal or metalloid to those atoms.", "Electrons between the atoms, as in an electride, count as an atom's unless the density has a maximum there.", "The values leave out spin–orbit coupling."], "structure": {"cell": {"a": 4.726}, "sites": [["Lu", "3c", 0, 0.5, 0.5], ["Sn", "1a", 0, 0, 0], ["C", "1b", 0.5, 0.5, 0.5]], "relaxed_in": "r²SCAN", "starting_structure": "a calculated one from the Materials Project"}, "values": {"mean_charges_e": {"Lu": 1.5, "Sn": -2.16, "C": -2.35}, "mean_basin_volumes_Å3": {"Lu": 16.0, "Sn": 40.6, "C": 17.1}}, "ground_state": {"method": "r²SCAN", "program": "our DFT code", "energy_above_hull_meV_per_atom": 0, "magnetic_order": "none"}, "run_times": {"this_property": ["Our DFT code, r²SCAN single point with Bader charges (5 atoms, 864 k-points): 10 s on 4 vCPUs (AMD EPYC)."]}}